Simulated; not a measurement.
{"formula": "BaLa2ZnO5", "space_group": "I4/mcm", "property": "Seebeck coefficient against doping and temperature", "of": {"carriers": "electrons"}, "method": {"name": "Boltzmann equation at a constant relaxation time, on HSE06's bands with spin–orbit coupling, as our own script fitted them to its levels and r²SCAN's", "program": "The DFT code and BoltzTraP2 26.3.1"}, "notes": ["BoltzTraP2 interpolated the bands from 76 k-points that symmetry leaves distinct, and misses further points near the edges by about 2 meV.", "Each mass is that of one parabolic band with as many electrons and the same conductivity or Seebeck coefficient.", "The values without an axis are for grains of all orientations side by side.", "While one sign of carrier conducts, the coefficient depends on how the relaxation time changes with energy, and not on its length. The second set of values has scattering in proportion to the density of states, which in doped crystals missed measurements by more, nearly always falling short, and sometimes had the wrong sign.", "The highest power factor is sought among the dopings of 10¹⁷ to 10²¹ per cm³ that give the coefficient the carriers' own sign, and leave the Fermi level within 0.5 eV of the gap.", "Doping only moves the Fermi level in the static crystal's bands, which is crude at 10²¹ per cm³. Phonon drag and polarons are left out, and whether the crystal can be so doped or so heated isn't calculated.", "The remaining notes are on the crystal's structure and ground state.", "The gap in r²SCAN is typically 20 to 30% too narrow, by our tests."], "caution": "Some of these results are doubtful; see the notes after them.", "structure": {"cell": {"a": 6.905, "c": 11.588}, "sites": [["Ba", "4a", 0, 0, 0.25], ["La", "8h", 0.1747, 0.6747, 0], ["Zn", "4b", 0, 0.5, 0.25], ["O", "4c", 0, 0, 0], ["O", "16l", 0.1452, 0.6452, 0.3661]], "relaxed_in": "r²SCAN", "starting_structure": "a measured one from the Crystallography Open Database"}, "values": {"net_doping_per_cm3": [1e+18, 1e+19, 1e+20, 1e+21], "seebeck_coefficient_microvolt_per_K": {"300 K": [-480, -285, -114, -25], "600 K": [-569, -372, -184, -49], "900 K": [-620, -422, -230, -73]}, "seebeck_coefficient_with_scattering_by_density_of_states_microvolt_per_K": {"300 K": [-429, -237, -82, 1], "600 K": [-520, -323, -140, -3], "900 K": [-568, -370, -178, -15]}, "seebeck_coefficient_by_axis_microvolt_per_K": {"a": {"300 K": [-479, -284, -114, -26], "600 K": [-568, -371, -184, -51], "900 K": [-620, -422, -230, -73]}, "c": {"300 K": [-485, -290, -119, -15], "600 K": [-574, -376, -187, -37], "900 K": [-622, -424, -230, -74]}}, "conductivity_over_relaxation_time_1e18_per_ohm_m_s": {"300 K": [0.035, 0.35, 3.4, 26], "600 K": [0.033, 0.33, 3.2, 24], "900 K": [0.031, 0.31, 3.0, 22]}, "conductivity_over_relaxation_time_by_axis_1e18_per_ohm_m_s": {"a": {"300 K": [0.045, 0.45, 4.3, 33], "600 K": [0.043, 0.43, 4.2, 32], "900 K": [0.04, 0.4, 3.9, 29]}, "c": {"300 K": [0.014, 0.14, 1.4, 11], "600 K": [0.014, 0.14, 1.4, 9.8], "900 K": [0.013, 0.13, 1.3, 9.1]}}, "fermi_level_above_the_conduction_band_bottom_eV": {"300 K": [-0.08, -0.02, 0.08, 0.36], "600 K": [-0.21, -0.09, 0.05, 0.35], "900 K": [-0.37, -0.19, 0.0, 0.32]}, "conductivity_mass_in_electron_masses": {"300 K": [0.81, 0.82, 0.84, 1.1], "600 K": [0.85, 0.85, 0.87, 1.2], "900 K": [0.91, 0.92, 0.94, 1.3]}, "seebeck_mass_in_electron_masses": {"300 K": [0.9, 0.9, 0.91, 0.82], "600 K": [0.9, 0.9, 0.9, 0.83], "900 K": [0.89, 0.89, 0.89, 0.84]}, "highest_power_factor_over_relaxation_time_1e10_W_per_m_K2_s": {"300 K": 4.4, "600 K": 11, "900 K": 18}, "doping_at_that_power_factor_per_cm3": {"300 K": 8e+19, "600 K": 2e+20, "900 K": 3e+20}, "seebeck_coefficient_at_that_power_factor_microvolt_per_K": {"300 K": -129, "600 K": -145, "900 K": -156}, "gap_of_these_bands_eV": 4.6}, "ground_state": {"method": "r²SCAN", "program": "dft", "energy_above_hull_meV_per_atom": 0, "magnetic_order": "none"}, "notes_on_the_results": {"notes": ["The bands are r²SCAN's, corrected by a fit to HSE06's own levels at 35 k-points. Near the edges the fit misses a point that is left out of it by about 5 meV, on average.", "The bands have a gap of 4.60 eV, against a gap of 3.56 eV in r²SCAN with spin–orbit coupling. HSE06 places f bands only roughly, so these results would be unreliable if the narrow f bands of La lay near a band edge, which this calculation doesn't tell.", "Within 0.3 eV of their bottom, the conduction bands have minima at the zone-boundary point k = (0, 0, 1) (one valley). Here k is in the reciprocal axes of the conventional cell. Valleys with a barrier of under 15 meV between them count as one."], "on_the_method": {"known_error": "In our only tests with gaps over 1 eV in r²SCAN, on three oxides and TiCoSb, whose gaps reach 2.2 eV, it fell short of all 14 measured coefficients, typically by a third."}}, "run_times": {"this_property": ["r²SCAN+SOC single point with band energies, 5 runs (18 atoms, 32 k-points): from 12 s (bands at 5 k-points) to 54 s (bands at 72 k-points) on 16 vCPUs (AMD EPYC), summing to 2.1 min.", "Gaussian-process model of a hybrid's correction to the bands, 3 runs: 1 to 2 s each on 4 vCPUs (AMD EPYC), summing to 5 s.", "HSE06+SOC single point with band energies, 2 runs (18 atoms, 16 k-points, light settings): 4.2 min (bands at 12 k-points) and 4.3 min (bands at 18 k-points) on 16 vCPUs (AMD EPYC).", "BoltzTraP2, band interpolation and Boltzmann transport (18 atoms, 16 bands, 76 irreducible k-points): 6 s on 4 vCPUs (AMD EPYC).", "BoltzTraP2, band interpolation and search for valleys (18 atoms, 16 bands, 76 irreducible k-points): 3 s on 4 vCPUs (AMD EPYC).", "Together these used 2.9 vCPU-hours."]}}